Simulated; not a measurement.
{"formula": "SnSbBS4", "space_group": "P2_1", "property": "second-order optical susceptibility", "method": {"name": "r²SCAN perturbation theory to third order, for the electrons at low frequency with the ions held, on the structure from r²SCAN+rVV10", "program": "The DFT code for the response for the crystal's structure, with our own scripts for the figures over directions", "known_error": "In our tests on 17 crystals with gaps over 1.5 eV in r²SCAN, a main entry was typically 15% from the one measured with infrared light and at worst 3 times it, in NaNO₂, and small entries were far rougher."}, "notes": ["The response has local fields but no excitons, and keeps r²SCAN's own gap, which is about 1.9 eV on its k-mesh, though a mesh can miss the band edges.", "d is half of χ⁽²⁾, in Voigt's notation with x along a, y along b and z normal to both. Symmetry, and Kleinman's at low frequency, gives the entries that aren't listed, and all change sign in the inverted crystal.", "A powder's d is Kurtz and Perry's root mean square over orientations, which ignores phase matching. The largest d is a size, without its sign.", "Where a cation has a lone pair, as Pb, Bi and Sn can, r²SCAN can greatly overstate the polar distortion, as it did in PbTiO₃ and Sn₂P₂S₆.", "The values leave out spin–orbit coupling.", "The remaining notes are on the crystal's structure and ground state.", "The gap in r²SCAN+rVV10 is typically 20 to 30% too narrow, by our tests."], "structure": {"cell": {"a": 5.976, "b": 6.22, "c": 9.264, "beta": 108.03}, "sites": [["Sn", "2a", 0.2311, 0, 0.4376], ["Sb", "2a", 0.1975, 0.9277, 0.8389], ["B", "2a", 0.3386, 0.4254, 0.8007], ["S", "2a", 0.0586, 0.4209, 0.8367], ["S", "2a", 0.0884, 0.411, 0.4205], ["S", "2a", 0.4872, 0.1786, 0.7814], ["S", "2a", 0.4945, 0.6712, 0.7931]], "relaxed_in": "r²SCAN+rVV10", "starting_structure": "a guess, made by putting other elements into another crystal's structure, and relaxing or resizing it with learned potentials"}, "values": {"powder_d_pm_per_V": 4.24, "largest_d_with_pump_and_harmonic_polarised_alike_pm_per_V": 7.6, "light_polarised_for_that_d": "at θ = 83° from z and φ = 38° from x", "d_pm_per_V": {"d16": 6.07, "d22": 1.79, "d23": -1.68, "d14": 1.23}, "refractive_indices_for_light_polarised": {"along c": 2.452, "at θ = 73° from z and φ = 0° from x": 2.539, "along b": 3.017}, "miller_ratio_pm_per_V": 0.018}, "ground_state": {"method": "r²SCAN+rVV10", "program": "dft", "energy_above_hull_meV_per_atom": 0, "magnetic_order": "none"}, "notes_on_the_results": {"notes": ["Miller's ratio is the powder's d over the cube of the mean linear susceptibility. The run bounds its own numerical error at 0.02 pm/V in an entry of d, which leaves out the errors of the cutoff and the PAW data.", "The structure was relaxed with older ones."]}, "run_times": {"this_property": ["r²SCAN DFPT Raman tensors and χ⁽²⁾ with their ground state (14 atoms, 48 k-points, further k-points of its own for the field's response): 2.8 min on 16 vCPUs (Intel Xeon)."]}}